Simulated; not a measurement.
{"formula": "CaPtO3", "space_group": "Cmcm", "property": "refractive index and optical absorption", "method": {"name": "r²SCAN by independent particles, moved to HSE06's gap, without excitons, local fields, phonons or spin–orbit coupling", "program": "dft", "known_error": "In our tests on 54 crystals with direct gaps over 1.2 eV, it missed the refractive index measured below the gap by 3% on average, while Abbe numbers were about a quarter too high, and absorption near the edge was often only half the measured."}, "notes": ["If p, d or f levels of Pt form a band edge, spin–orbit coupling mixes them, which can brighten a weak or forbidden transition, though not one that parity forbids, and can shrink the spread between polarisations.", "If this gap lies between the filled and the empty d levels of Pt, excitations within that shell can absorb light far below it.", "The onsets share the error of HSE06's gap. We have no test on such crystals, and in our tests on nine compounds of Pd, Pt or Ir without moments, none an oxide, fluoride or chloride, HSE06 missed the measured gap by 0.3 eV on average, either way.", "Coordinates of k are in the reciprocal axes of the conventional cell.", "The remaining notes are on the crystal's structure and ground state.", "The measured crystal that matches it was made under high pressure, and may be only metastable at normal pressure.", "In our tests on compounds of Rh, Ir, Pd, Pt or Au with oxygen or a halogen, the gap in r²SCAN was typically 30 to 50% narrower than HSE06's, which may itself be too wide."], "structure": {"cell": {"a": 3.142, "b": 9.89, "c": 7.35}, "sites": [["Ca", "4c", 0, 0.2496, 0.25], ["Pt", "4a", 0, 0, 0], ["O", "4c", 0, 0.9169, 0.25], ["O", "8f", 0, 0.372, 0.5472]], "relaxed_in": "r²SCAN", "starting_structure": "a measured one from the Crystallography Open Database"}, "values": {"refractive_index_at_long_wavelengths": 2.39, "electronic_permittivity": 5.7, "refractive_index_at_589_nm": 2.49, "refractive_index_at_589_nm_by_polarisation": {"along a": 2.57, "along b": 2.35, "along c": 2.54}, "birefringence_at_long_wavelengths": 0.198, "birefringence_at_589_nm": 0.222, "abbe_number": 17, "onset_of_direct_absorption_at_1_per_μm_eV": 3.32, "onset_above_band_gap_eV": 0.23, "onset_of_direct_absorption_at_10_per_μm_eV": 3.98, "direct_absorption_at_589_nm_per_μm": 0, "efficiency_of_an_ideal_solar_cell_0.5_μm_thick_by_direct_absorption_percent": 2.0}, "ground_state": {"method": "r²SCAN", "program": "dft", "energy_above_hull_meV_per_atom": 0, "magnetic_order": "none"}, "notes_on_the_results": {"notes": ["Every transition is moved up by 1.45 eV, which makes the least direct gap 3.21 eV, as in HSE06. The band gap in HSE06 is 3.09 eV, and without phonons nothing is absorbed between the two.", "The transition across r²SCAN's least direct gap, at a point near k = (0.37, 1, 0), is weak: its Kane energy 2|p|²/m is 0.05 eV, as a mean over polarisations (0.15 along a, 0.00 along b and 0.00 along c). That is summed over the 2 transitions within about 0.03 eV of the lowest. The first transition at that point whose mean Kane energy is 1 eV or more lies 2.52 eV higher.", "Some polarisation reaches 1 per μm at 3.27 eV, and at 3.56 eV all of them do, a spread of 0.29 eV. By axis, it is first reached at 3.27 eV along a, 3.30 eV along b and 3.56 eV along c.", "Up to 10 eV, the mean ε₂, smoothed, has peaks of 4.3 at 4.3 eV, 5.8 at 5.3 eV and 11 at 6.4 eV.", "Sunlight (AM1.5G) offers 1.4 mA/cm² above the band gap of 3.09 eV, of which a film 500 nm thick on a mirror, with no reflection at its front, absorbs 0.8. With only the radiative loss of a perfect absorber with that gap, a film's efficiency would be 2.0%.", "Spin–orbit coupling, which is left out, widens the band gap by 0.05 eV, but hardly changes the least direct one."]}, "run_times": {"this_property": ["HSE06 single point with band energies (10 atoms, 96 k-points, bands at 4 k-points): 25 s on 16 vCPUs (AMD EPYC).", "r²SCAN single point with independent-particle optics, 2 runs (10 atoms, 144 k-points): 15 s (1 k-point for the optics, 35 empty bands) and 3.9 min (47 empty bands) on 4 vCPUs (Intel Xeon).", "Together these used 23 vCPU-minutes."]}}